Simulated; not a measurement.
{"material": "amorphous Al₆₄B₂₃Si₁₃ oxide", "family": "silicate glasses and oxynitrides", "design": {"base": "Al", "second": "B", "second_percent": 23, "third": "Si", "third_percent": 13, "fourth": null, "fourth_percent": 0, "nitrogen": 0}, "nominal_atomic_percent": {"Al": 24.95, "B": 8.97, "O": 61.01, "Si": 5.07}, "method": "The learned potential PET-MAD-S 1.6 cooled 6 melts of about 100 atoms (starting temperature 3500 to 4000 K) at 97 to 110 K/ps, with its pressure corrected to DFT's, to 45% of their starting temperature, and then to 300 K in a few ps. r²SCAN+rVV10 then relaxed each glass's atoms and volume at 0 K. Springs kept the hot anions from pairing. So fast a quench leaves more disorder than a real glass has, and the composition may really crystallise or unmix. VASP then calculated the cells in r²SCAN+rVV10 at one k-point, without spin. A cell counts as relaxed if no force is over 0.15 eV/Å. A learned potential proposes how the ions follow a strain or a field, and directions in which it slides are pinned. That can leave one cell's modulus a fifth too high. The moduli are Voigt's averages, an upper bound. Neighbours are counted within 1.32 times the cation's usual distance to its three nearest anions, and their means are over the cations. The mean bond length averages each kind of bond's median. The formation energy is from the elements' crystals and molecules, whose runs had their own cutoff and k-meshes, with no correction. The electrons' responses are plain r²SCAN's. The spectrum is of independent electrons on a finer mesh, with the empty bands raised by HSE06's shift. Tauc's line is fitted where α is 30,000 to 200,000 per cm, and no gap is given where it ends well below the cells' lowest transitions. The index is at 633 nm, from ε∞ in a finite field, with that spectrum's dispersion.", "check_against_measurements": {"summary": "Against measurements on dense films and bulk glasses of oxides and oxynitrides, this method's mean error, and its root-mean-square error in a change, were: density 1% low and 5% (45 cases); Young's modulus 18% low and 21% (29 cases); index 1% high and 3% (34 cases); dielectric constant κ 3% low and 37% (76 cases); Tauc gap 13% low and 23% (31 cases, and 1 with no value). Over amorphous materials of all sorts, they were 1% high and 2% for 50 bond lengths, and 1% high and 13% for 53 coordination numbers. No formation energy or thermal conductivity was compared.", "properties": {"density": {"bar": "met", "least_change_taken_as_resolved": "12%"}, "Young's modulus": {"bar": "missed, with an error in a change of 21% (23% among films), against a bar of 11% and 64% for predicting no change", "least_change_taken_as_resolved": "26%"}, "refractive index": {"bar": "missed, with an error in a change of 4.1% among films, against a bar of 3.5% and 19% for predicting no change", "least_change_taken_as_resolved": "7%"}, "dielectric constant κ": {"bar": "missed, with an error in a change of 37% (45% among films), against a bar of 15% and 90% for predicting no change", "least_change_taken_as_resolved": "57%"}, "Tauc gap": {"bar": "missed, with an error in a change of 23%, against a bar of 9% and 39% for predicting no change", "least_change_taken_as_resolved": "26%"}, "mean bond length": {"bar": "missed, with an error in a change of 2.7% among films, against a bar of 2% and 22% for predicting no change", "least_change_taken_as_resolved": "4%"}, "mean coordination number": {"bar": "missed, with an error in a change of 13% (15% among films), against a bar of 10% and 69% for predicting no change", "least_change_taken_as_resolved": "17%"}}}, "density_g_per_cm3": {"mean": 2.776, "standard_error": 0.033, "cells": 6}, "youngs_modulus_gpa": {"mean": 117.751, "standard_error": 5.468, "cells": 6}, "refractive_index": {"mean": 1.612, "standard_error": 0.008, "cells": 4}, "static_dielectric_constant": {"mean": 6.71, "standard_error": 0.265, "cells": 4}, "tauc_gap_ev": {"mean": 6.099, "standard_error": 0.048, "cells": 4}, "mean_coordination": {"mean": 4.167, "standard_error": 0.049, "cells": 6}, "mean_bond_length_angstrom": {"mean": 1.708, "standard_error": 0.007, "cells": 6}, "formation_energy_ev_per_atom": {"mean": -3.005, "standard_error": 0.006, "cells": 6}, "reuss_lower_bound_on_youngs_modulus_gpa": 110.952, "neighbours": {"Al": {"O": {"number": 4.547, "median_distance_angstrom": 1.804}}, "B": {"O": {"number": 3.185, "median_distance_angstrom": 1.387}}, "O": {"Al": {"number": 1.863, "median_distance_angstrom": 1.804}, "B": {"number": 0.47, "median_distance_angstrom": 1.387}, "Si": {"number": 0.331, "median_distance_angstrom": 1.625}}, "Si": {"O": {"number": 4.033, "median_distance_angstrom": 1.625}}}, "spectrum": {"note": "Near and below the gap it includes the defect states that so fast a quench leaves.", "photon_energy_ev": [5.1, 5.6, 6.1, 6.6, 7.1, 7.6, 8.1, 8.6, 9.1], "epsilon_2": [0.0, 0.005, 0.021, 0.072, 0.161, 0.301, 0.483, 0.712, 0.986]}, "notes_on_the_results": {"remarks": ["HSE06's highest filled and lowest empty levels at Γ, which may be a defect's, lie 5.31, 5.76, 5.78, 5.23 eV apart in the cells. It puts the six levels on each side of the gap 1.15 eV further apart, on average, than r²SCAN does.", "Tauc's line is fitted to the cells' mean r²SCAN spectrum of independent electrons, raised by that much, where α is 30,000 to 200,000 cm⁻¹. α first reaches 10,000 cm⁻¹ at 6.50 eV and 100,000 cm⁻¹ at 8.05 eV.", "The cells' own indices are 1.628, 1.597, 1.624, 1.597, and those cells' mean density is 2.800 g/cm³."]}, "run_times": ["melt and quench on the learned potential PET-MAD-S 1.6 (with VASP's single points, to correct its pressure), 6 runs (100 atoms): 5,108 to 8,740 s each on 4 vCPUs (AMD EPYC).", "r²SCAN+rVV10 relaxation in VASP, 6 runs (100 atoms): 196 to 379 s each on 16 vCPUs (AMD EPYC, Intel Xeon).", "r²SCAN response to a field in VASP, 4 runs (100 atoms): 389 to 1,151 s each on 16 vCPUs (AMD EPYC, Intel Xeon).", "r²SCAN response to a field in VASP (again, by damped steps, as the Born charges had missed their sum rule) (100 atoms): 684 s on 16 vCPUs (Intel Xeon).", "r²SCAN+rVV10 force constants in VASP, 4 runs (100 atoms): 245 to 569 s each on 16 vCPUs (AMD EPYC, Intel Xeon).", "r²SCAN+rVV10 elastic constants in VASP, 6 runs (100 atoms): 462 to 749 s each on 16 vCPUs (AMD EPYC, Intel Xeon).", "HSE06 levels in VASP, 4 runs (100 atoms): 75 to 111 s each on 16 vCPUs (Intel Xeon).", "r²SCAN optical spectrum in VASP, 4 runs (100 atoms): 291 to 443 s each on 16 vCPUs (Intel Xeon)."]}